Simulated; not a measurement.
{"formula": "Ti2ZnAl", "space_group": "P4/mmm", "property": "relaxed structure and formation energy", "method": {"name": "r²SCAN", "program": "dft", "known_error": "On alloys and other crystals with few anions or none in our tests, it missed measured formation enthalpies by 0.05 eV per atom and volumes by 1.5% on average. Its competing phases and elements may have used any of our builds. Put on one zero, their energies agreed within 0.13 meV per atom in nine of ten, but about one magnetic run in fifty ended in another state."}, "notes": ["A learned potential took the relaxation's first steps, and DFT finished it. No distortion of lower symmetry was looked for, except any that an order of spins or orbitals brings, so the crystal may be unstable against one.", "The hull is built from a list of measured and predicted phases of these elements, in the same method. Most of those were relaxed by a learned potential and then loosely by DFT, which in a few left the potential's cell as it was.", "In our tests the cohesive energies of 22 transition metals missed by 0.4 eV per atom on average, and a compound carries its elements' errors in proportion.", "The states at the Fermi level are averaged over about 0.1 eV.", "The formation energy is relative to ω-Ti (lower in r²SCAN than its usual form), hcp Zn and fcc Al.", "r²SCAN can give a metal moments that are too large, or that the real one lacks, and can choose the wrong order."], "structure": {"cell": {"a": 3.904, "c": 4.15}, "sites": [["Ti", "2e", 0, 0.5, 0.5], ["Zn", "1a", 0, 0, 0], ["Al", "1c", 0.5, 0.5, 0]], "relaxed_in": "r²SCAN", "before_relaxation": {"source": "a calculated one from the Alexandria database", "space_group": "P4/mmm", "cell": {"a": 3.952, "c": 4.051}, "sites": [["Ti", "2e", 0, 0.5, 0.5], ["Zn", "1a", 0, 0, 0], ["Al", "1c", 0.5, 0.5, 0]]}}, "values": {"formation_energy_eV_per_atom": -0.365, "energy_above_hull_meV_per_atom": 0, "cohesive_energy_eV_per_atom": 3.97, "band_gap_eV": 0.0, "states_at_fermi_level_per_eV_per_atom": 0.28, "unenhanced_sommerfeld_coefficient_mJ_per_K2_per_mol_of_atoms": 0.66, "density_g_per_cm3": 4.94, "volume_Å3_per_atom": 15.82, "magnetic_order": "antiferromagnetic", "kind_of_order_is_decided_in_this_method": true, "net_moment_μB_per_formula_unit": 0.0, "dimensions_of_bonding": 3, "is_polar": false, "nearest_neighbours_Å": {"Ti–Ti": 2.76, "Zn–Al": 2.76}, "neighbours": {"Ti": "4 Ti at 2.76 Å, 4 Zn at 2.85 Å and 4 Al at 2.85 Å [cuboctahedron]", "Zn": "4 Al at 2.76 Å and 8 Ti at 2.85 Å [cuboctahedron]", "Al": "4 Zn at 2.76 Å and 8 Ti at 2.85 Å [cuboctahedron]"}, "shortest_distances_of_other_pairs_Å": {"Zn–Zn": 3.9, "Al–Al": 3.9}, "lowest_mixture_of_other_formulas": [{"formula": "Ti3ZnAl2", "space_group": "P4/mmm", "share_of_atoms": 0.6, "formation_energy_eV_per_atom": -0.388, "structure_is_from": "Alexandria"}, {"formula": "Ti4Zn3Al", "space_group": "Pmmm", "share_of_atoms": 0.4, "formation_energy_eV_per_atom": -0.311, "structure_is_from": "Alexandria"}], "energy_above_that_mixture_meV_per_atom": -8}, "notes_on_the_results": {"notes": ["Another structure of this formula, one from OQMD in space group P4/mmm too but with its atoms arranged differently, lies 9 meV per atom above the crystal.", "Its electrons could fill whole bands, but these overlap the next by at least 1.60 eV."]}, "run_times": {"relaxation_and_ground_state": ["The learned potential PET-MAD, first guess at the structure, which DFT may not use (4 atoms): 11 s on 4 vCPUs (AMD EPYC).", "r²SCAN single point, 13 runs: from 6 s (4 atoms, 490 k-points, light settings) to 22 s (16 atoms, 160 k-points, spin-polarised, light settings) on 4 vCPUs (Intel Xeon), summing to 3.0 min.", "r²SCAN single point (8 atoms, 1,690 k-points, spin-polarised): 13 s on 16 vCPUs (AMD EPYC).", "r²SCAN relaxation (4 atoms, 588 k-points, spin-polarised, 5 steps): 28 s on 4 vCPUs (Intel Xeon).", "r²SCAN relaxation, 5 runs (spin-polarised): from 11 s (8 atoms, 7×7×7 k-mesh, 5 steps) to 22 s (4 atoms, 3,168 k-points, 5 steps) on 16 vCPUs (Intel Xeon), summing to 80 s.", "r²SCAN single point (4 atoms, 490 k-points, spin-polarised, light settings): 56 s on 4 vCPUs (Intel Xeon).", "r²SCAN single point with band energies (8 atoms, 1,690 k-points, bands at 178 k-points, spin-polarised): 22 s on 16 vCPUs (Intel Xeon).", "Together these used 49 vCPU-minutes."]}}